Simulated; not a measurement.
{"formula": "Th2Ta2O9", "space_group": "C222_1", "property": "band gap under pressure", "method": {"name": "r²SCAN, from cells of slightly less and more volume with the shape and atoms relaxed, at 0 K", "program": "dft", "known_error": "In our tests of r²SCAN on nine mostly stiff crystals without moments, the gap's dE/d ln V was on average 1.0 eV from the measured one and its dE/dP 7 meV per GPa, though a soft crystal's error per GPa can be many times that."}, "notes": ["The slopes leave out spin–orbit coupling, which can change them.", "The remaining notes are on the crystal's structure and ground state.", "In a wide-gap oxide of Ti, V, Nb, Ta, Mo or W, the gap in r²SCAN is typically 0 to 15% below the measured edge of absorption, by our tests.", "With spin–orbit coupling a gap in r²SCAN is usually too narrow, so it needn't be nearer the real one than the gap without."], "caution": "The crystal's structure or ground state is in some doubt; see the notes after the results.", "values": {"gap_slope_with_pressure_meV_per_GPa": -6.2, "gap_slope_with_log_volume_eV": 1.17, "least_direct_gap_slope_with_log_volume_eV": 1.17, "hydrostatic_bulk_modulus_GPa": 190}, "structure": {"cell": {"a": 11.643, "b": 15.533, "c": 7.42}, "sites": [["Th", "4b", 0, 0.2058, 0.25], ["Th", "4b", 0, 0.759, 0.25], ["Th", "8c", 0.2378, 0.372, 0.4858], ["Ta", "4a", 0.9919, 0, 0], ["Ta", "4b", 0, 0.5061, 0.25], ["Ta", "8c", 0.2274, 0.3734, -0.0022], ["O", "4a", 0.1749, 0, 0], ["O", "4a", 0.4312, 0, 0], ["O", "4a", 0.8182, 0, 0], ["O", "4b", 0, 0.0291, 0.25], ["O", "8c", 0.0232, 0.124, 0.9657], ["O", "8c", 0.0807, 0.2906, 0.4768], ["O", "8c", 0.1075, 0.3991, 0.7989], ["O", "8c", 0.1208, 0.425, 0.1773], ["O", "8c", 0.1544, 0.2624, 0.0002], ["O", "8c", 0.1827, 0.148, 0.2833], ["O", "8c", 0.1832, 0.1615, 0.7004]], "relaxed_in": "r²SCAN", "starting_structure": "a measured one from the Crystallography Open Database"}, "ground_state": {"method": "r²SCAN", "program": "dft", "energy_above_hull_meV_per_atom": 26, "band_gap_eV": 3.92, "band_gap_with_spin_orbit_eV": 3.78, "magnetic_order": "none"}, "notes_on_the_results": {"notes": ["With 2% less and more volume (steps of 0.02 in ln V), and the shape and atoms relaxed, the pressure changes by +4.06 and −3.54 GPa, which is a bulk modulus of 190 GPa. Each 1% of volume changes a by 0.22%, b by 0.52% and c by 0.26%.", "The r²SCAN gap changes by −23 meV when squeezed and by +24 meV when stretched, so dE/d ln V is 1.17 eV and dE/dP is −6.2 meV per GPa.", "The gap stays direct, so the least direct gap has nearly the same slope.", "The remaining notes are on the crystal's structure and ground state.", "The ground state's band edges weren't searched for again with spin–orbit coupling, so its gap with that may be too wide."]}, "run_times": {"this_property": ["r²SCAN relaxation in a fixed cell, 8 runs (52 atoms, 75 k-points): from 2.0 min (4 steps) to 4.4 min (7 steps) on 16 vCPUs (Intel Xeon), summing to 24 min.", "r²SCAN single point with band energies, 3 runs (52 atoms, 3×3×3 k-mesh): from 43 s (bands at 21 k-points) to 51 s (bands at 33 k-points) on 16 vCPUs (Intel Xeon), summing to 2.4 min.", "Together these used 7.0 vCPU-hours."]}}